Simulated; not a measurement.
{"formula": "La2Rh6Sb", "space_group": "C2/m", "property": "optical response and colour of a metal", "method": {"name": "r²SCAN", "program": "dft", "known_error": "In our tests on 21 metals, its reflectance near 633 nm missed the measured one by 4 percentage points in the median, but by 19 to 28 in copper, TiN and AuAl₂, and in an earlier test by 38 in VN."}, "notes": ["The spectrum is that of independent particles, without local fields or spin–orbit coupling. The free electrons' damping isn't calculated, but taken as 0.1 eV. The transitions between bands are smeared by 0.1 eV, and their lifetimes, which would smooth peaks and dips, are left out.", "A reflectance is a flat surface's at normal incidence, and the colour is that of its mirror reflection in daylight. They and ε are means over polarisations. The film is free-standing and has that mean ε, and the sunlight is AM1.5G. The sphere is far smaller than the wavelength, and a value for a range is a mean over photon energy.", "r²SCAN misplaces the f levels of La, so the transitions from or to them are unreliable.", "The lowest plasmon is taken as the first energy at which ε₁ rises through zero with an ε₂ under 2, or under 5 if that zero is sharp. The strongest peak of energy loss can lie far higher. Over 8 eV ε₁ often grazes zero, so the plasmon can be many eV wide, and another zero could have counted. Its energy hasn't been tested against measurement."], "values": {"unscreened_plasma_energy_of_free_electrons_eV": 3.23, "least_unscreened_plasma_energy_over_polarisations_eV": 2.02, "polarisation_of_plasmon_and_onset": "in the direction in which the crystal conducts best", "lowest_plasmon_eV": 11.85, "interband_onset_eV": null, "reflectance_percent": {"450 nm": 51, "550 nm": 55, "633 nm": 61, "650 nm": 62}, "permittivity_at_633_nm": {"ε1": -7.2, "ε2": 21}, "interband_ε2": {"0.5 eV": 83, "0.75 eV": 61, "1 eV": 51, "1.25 eV": 40, "1.5 eV": 30, "2 eV": 20, "3 eV": 11, "5 eV": 9.7}, "plasmonic_quality_−ε1/ε2_at_633_nm": 0.35, "colour_CIELAB": {"L*": 80, "a*": 3, "b*": 6, "C*": 6}, "sunlight_absorbed_by_an_opaque_piece_percent": 38, "daylight_through_a_10_nm_film_percent": 26, "width_of_hyperbolic_range_eV": 0.0, "absorption_of_a_small_sphere_in_water_um2_per_um3": {"400 to 700 nm": 17, "700 to 1350 nm": 4.2}, "mean_interband_ε2_from_800_to_2500_nm": 50}, "structure": {"cell": {"a": 9.719, "b": 5.648, "c": 6.393, "beta": 103.72}, "sites": [["La", "4i", 0.3632, 0, 0.1842], ["Rh", "4i", 0.1114, 0, 0.6626], ["Rh", "8j", 0.1431, 0.259, 0.3263], ["Sb", "2a", 0, 0, 0]], "relaxed_in": "r²SCAN", "starting_structure": "a calculated one from the Alexandria database"}, "ground_state": {"method": "r²SCAN", "program": "dft", "energy_above_hull_meV_per_atom": 37, "magnetic_order": "none"}, "notes_on_the_results": {"notes": ["The free electrons' plasma energy is 3.23 eV (3.8 along a, 3.6 along b and 2.0 perpendicular to the ab plane). The plasmon is given for light polarised in the direction in which the crystal conducts best. That polarisation's ε₁ first rises through zero at 2.64 eV, but with an ε₂ of 13 that is too damped to count as a plasmon. The lowest zero that is sharp, or has little loss, is the plasmon at 11.85 eV.", "For light polarised in the direction in which the crystal conducts best, the ε₂ of the transitions between bands is already over 1 at 0.3 eV, the lowest energy that is looked at, so no onset is given. A clear window, in which it stays under 1 just above the plasmon, is looked for only where the plasmon lies under 5 eV.", "At 633 nm, depending on the polarisation, the reflectance runs from 58 to 67%, a contrast of 9 points.", "The absorption of a small sphere of it in water has no strong, clear peak between 0.5 and 5 eV, but rises to 56 μm² per μm³ by 5 eV. The sphere's plasmon needs ε₁ near −3.5 and a small ε₂.", "From 2.35 eV to 3.97 eV, ε₁ is negative for one polarisation and positive for another, and that is the widest of several such stretches. But to count as hyperbolic it has to be larger in size than ε₂ in both, and no such range is 0.05 eV wide. Within that stretch it comes nearest at 3.04 eV, where ε is −2.5 + 10i at 29° from c and 2.6 + 13i at 16° from a."]}, "run_times": {"this_property": ["r²SCAN single point with independent-particle optics (9 atoms, 384 k-points, 175 bands, k·p interpolation between the k-points): 3.1 min on 4 vCPUs (AMD EPYC)."]}}